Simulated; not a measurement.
{"film": "amorphous Sc₂O₃", "gas": "H₂O", "bond": "Sc–O", "reaction": "Sc–O + H₂O → Sc–OH + H–O", "method": "Plane-wave PAW DFT in VASP 6.6.1, at Γ, in fixed periodic cells with one molecule and no spin. The learned potential PET-MAD, with D3(BJ), proposed paths from each bond's roomiest sides, chose the bonds that DFT repeats, and chose the optimiser's steps. r²SCAN+rVV10 converged every minimum and saddle on its own forces at 400 eV, and relaxed down both sides of each saddle. Vibrations, and the energies that an outcome or a doubt quotes, are also at those settings. The other energies are single points at those structures, at 600 eV and with harder PAW datasets for most non-metals, in r²SCAN+rVV10, r²SCAN, rev-vdW-DF2 and PBE0-D3(BJ), of which the last three may prefer other structures. The top and the products were also tried as a triplet and with opposed spins, in r²SCAN+rVV10.", "cells": "The film is modelled by 6 periodic cells, with no surface, which were chosen from 11 for a low energy and a wide gap. First the learned potential PET-MAD-S 1.6 quenched them from the melt at a median of about 300 K/ps, with springs to keep hot anions from pairing. r²SCAN, in an earlier build of our DFT code, then aged each by keeping whichever of over 100 local disturbances lowered it, and r²SCAN+rVV10 relaxed it to zero stress. This record uses 3 of them, with their atoms relaxed again in VASP.", "atoms_in_a_cell": {"O": 63, "Sc": 42}, "check_against_measurements": "These reactions missed our check against the literature, which is thin, and covers only H₂O and H₂ at Si–O, Ge–O, Si–Si and Si–N. With zero-point energies, r²SCAN+rVV10's lowest energies of reaction were 0.5 to 1.6 eV under four measured enthalpies, in silica, a sodium silicate and amorphous silicon, with one sign right. That mean error of 1.1 eV, or 530% of their size, misses both our first mark of 35% and the looser 0.3 eV that replaced it. Looking afterwards, we found each measured value between our lowest and typical ones, so these quickly made cells' most strained bonds are probably weaker than those that such measurements see. Only two of three measured orders were right, as H₂ came out harder to free from silicon than from its nitride. Two barriers met their mark of 25% on average, which says little: H₂'s release from silicon was 36% too high, and SiO₂'s typical barrier for H₂O matched a value that a model only extrapolates from the growth of cracks.", "known_errors": "In 14 such reactions of small molecules, all four functionals put the top too low against CCSD(T), by 0.16 to 0.23 eV on average (12 to 18%). So their agreement doesn't bound the error, and a rate may be 10³ to 10⁴ times too high at 25 °C, though tunnelling would raise the true one. Their energies of reaction were 0.03 to 0.05 eV off (4 to 8%). At 26 bonds in films, none of them a sulphide or selenide, our second DFT code agreed in r²SCAN+rVV10 to about 0.01 eV (1 to 2%). So did a 2×2×2 mesh, but for In₂O₃ and silicon's Si–Si, where it was 0.05 to 0.08 eV higher (3 to 13%). The search can miss the molecule's lowest pose near a bond, which leaves a barrier too low. The rest is by the learned potential. In a cell twice as wide, tops moved by 0.05 eV on average (3%) and products by 0.08 eV (13%), mostly down. The choice of random bonds leaves a typical value unsure by about 0.2 eV (11% of a top, and 27% of an energy of reaction), and a lowest value depends on these cells' few most strained bonds. The search is less sure in a film with a metal. In three of six such cases, twice the effort found a top or products 0.3 to 0.4 eV lower (about half the lowest values' mean size). It moved medians by up to 0.4 eV (45% of their mean size) for H₂O, and by up to 1.9 eV (160%) for HBr in Al₂O₃, so a large molecule's typical values in a dense film mean little.", "definitions": "The molecule H–Y splits across one of the film's bonds M–X, to give M–Y and X–H. Here M is Sc, X is O, and Y is the molecule's O. At a metal, Y usually ends among several cations, of which M is only one and needn't be the nearest, so a film's different bonds can give much the same products. Energies over the free gas include the strain of making room in a cell of fixed volume, which a surface would spare, and which can outweigh the bonds' own energies in a dense film or for a large molecule. The molecule reacts alone, inside the film. A second molecule, a surface, a charge or a radical can lower the barrier greatly. Other reactions, as where H goes to an atom that isn't bonded to M, weren't searched, and may be easier or end lower. These products too may lie lower once they have moved further apart. The top is the path's highest saddle, and the barrier counts from the lowest minimum found before it, which is usually the intact molecule near the bond or bound to M. Its way through the film to that minimum isn't included, and may be the slower step. The potential also proposed other forms of the molecule and of the products near the path's two ends, and the ways between those and the path weren't followed. The energy of reaction is that of the products' lowest form found. Where the film relaxed lower once the gas was taken away, energies count from that. Rates are for one bond, by harmonic transition-state theory, with no tunnelling or back reaction. Only the molecule, M, X and X's own H vibrate, none more softly than 60 cm⁻¹. A prefactor goes with the barrier as given, and so holds the zero-point term. The rate at 1 bar is the rate once there times the chance that a molecule is there, in equilibrium with an ideal gas, and free energies have each gas at 1 bar. The film needn't last at these temperatures.", "search": "The cells have 732 such bonds. The potential searched 24 at random, and 24 more whose tops or products were their cell's lowest in a quicker look at the rest. At the random ones it found other bonds reacting too or instead at 8, products that didn't last at 8, no path at 3, a saddle at 3, the molecule falling apart once it was put there at 1 and the molecule splitting at another bond first at 1. Those counts aren't DFT's.", "summary_eV": {"the lowest top over the free gas": {"r²SCAN+rVV10": -0.17, "r²SCAN": 0.11, "rev-vdW-DF2": 0.04, "PBE0-D3(BJ)": -0.05, "note": "Of the 5 bonds studied, the molecule falls apart with no barrier once it's put there at 1. The lowest start with no barrier lies about 1.8 eV over the free gas, in r²SCAN+rVV10. M and X stay bonded."}, "the barrier at the bond with the lowest top": {"r²SCAN+rVV10": 0.59, "r²SCAN": 0.59, "rev-vdW-DF2": 0.58, "PBE0-D3(BJ)": 0.65, "note": "Of the 5 bonds studied, the molecule falls apart with no barrier once it's put there at 1. M and X stay bonded."}, "the lowest energy of reaction": {"r²SCAN+rVV10": -0.97, "r²SCAN": -0.69, "rev-vdW-DF2": -0.7, "PBE0-D3(BJ)": -0.93, "note": "M and X stay bonded."}, "a typical top over the free gas": {"r²SCAN+rVV10": 1.6, "r²SCAN": 1.86, "rev-vdW-DF2": 1.79, "PBE0-D3(BJ)": 1.59, "note": "It's over 2 bonds. The potential found a path of this reaction's own at only 4 of 24 random bonds. Of the 3 typical bonds studied, the molecule falls apart with no barrier once it's put there at 1. M and X stay bonded at 1 of them. A doubt at one of them: The path's own end is only 0.16 eV under its top, so the way on to the products' lowest form may pass higher."}, "a typical barrier": {"note": "None is given at a metal, where it would mostly measure dragging a bound molecule from another cation to a crowded bond."}, "a typical energy of reaction": {"r²SCAN+rVV10": 1.08, "r²SCAN": 1.34, "rev-vdW-DF2": 1.3, "PBE0-D3(BJ)": 1.05, "note": "It's over 3 bonds. The potential found a path of this reaction's own at only 4 of 24 random bonds. M and X stay bonded at 2 of them."}}, "methods_agree_on": {"the sign of the lowest energy of reaction": true, "the sign of a typical energy of reaction": true, "the order of the bonds' tops": false, "the order of their energies of reaction": true}, "bonds": [{"cell": 1, "atoms_M_and_X": [83, 11], "chosen_for": "being typical", "outcome": "Once put beside the bond, the molecule falls apart with no barrier. It was let go from a structure that the potential had relaxed with the molecule held together, which is no minimum, and which r²SCAN+rVV10 at 400 eV puts about 1.8 eV over the free gas. The products' lowest form is 0.22 eV under the path's own end. M and X stay bonded in the products.", "over_the_free_gas_and_the_bare_film_eV": {"products": {"r²SCAN+rVV10": 0.6, "r²SCAN": 0.86, "rev-vdW-DF2": 0.83, "PBE0-D3(BJ)": 0.58}}, "r²SCAN+rVV10": {"zero-point_energies_to_add_eV": {"products": 0.11}, "bare_film": {"M's_neighbours_Å": "O 1.96, O 2.00, O 2.04, O 2.07, O 2.09", "X's_neighbours_Å": "Sc 2.04, Sc 2.12, Sc 2.18, Sc 2.40", "angles_at_X_from_M_degrees": [88, 89, 134], "distances_Å": {"M–X": 2.04}, "Bader_charges": {"M": 2.0, "X": -1.42}, "gap_at_Γ_eV": {"r²SCAN+rVV10": 4.28, "PBE0-D3(BJ)": 6.29}}, "products": {"distances_Å": {"M–X": 2.2, "M–Y": 2.15, "Y–H": 3.18, "X–H": 1.02}, "Bader_charges": {"M": 2.04, "X": -1.42, "Y": -1.34, "H": 0.62}, "Y's_neighbours_Å": "H 0.98, Sc 2.09, Sc 2.15, Sc 2.22", "other_bonds_changed": {"made": {"Sc–O(Y)": 2}}, "gap_at_Γ_eV": {"r²SCAN+rVV10": 4.3, "PBE0-D3(BJ)": 6.31}}, "atoms_about_M_in_the_products_Å": "Sc(M) 0.00 0.00 0.00; O 1.61 0.86 -0.86; O -1.45 1.42 -0.23; O -0.44 -0.50 -1.94; O 0.54 0.79 1.82; O(Y) -1.45 -1.59 -0.13; O(X) 1.13 -1.79 0.60; H -2.31 -1.26 -0.49; Sc -0.09 -2.49 -1.64; Sc 2.91 -0.77 -0.23; H(H) 1.46 -2.74 0.41; O 1.85 -1.55 -2.09; O -2.33 -1.07 2.08; O -3.70 -0.18 -0.93; Sc -2.15 -3.06 1.17; Sc 1.09 -2.92 2.51; O -1.28 -3.99 -0.60; O -0.58 -4.01 2.04; O 1.87 -4.18 0.80; O 1.16 -4.19 -1.83; O 4.06 -2.58 0.01; O -3.87 -3.08 -0.07; Sc 0.15 -5.23 0.09; Sc 3.03 -4.20 -1.02", "rates": {"25 °C": {"free_energy_of_reaction_eV": 1.17}, "400 °C": {"free_energy_of_reaction_eV": 1.84}, "900 °C": {"free_energy_of_reaction_eV": 2.7}}}}, {"cell": 1, "atoms_M_and_X": [94, 17], "chosen_for": "being typical", "outcome": "The path has one saddle. The barrier counts from another minimum of the molecule's, which lies 0.35 eV under the path's start. That minimum was found close by in another search, which may not be among these runs. The molecule rests on another atom than M, and the barrier includes its move from there, where it may split more easily. With the rest of the film held, the reacting atoms have no unstable vibration at the top, so their softest stands in for it, and any rate is rougher. The products' lowest form is 0.29 eV under the path's own end.", "over_the_free_gas_and_the_bare_film_eV": {"before the top": {"r²SCAN+rVV10": 0.47, "r²SCAN": 0.74, "rev-vdW-DF2": 0.68, "PBE0-D3(BJ)": 0.47}, "top": {"r²SCAN+rVV10": 1.62, "r²SCAN": 1.86, "rev-vdW-DF2": 1.82, "PBE0-D3(BJ)": 1.54}, "products": {"r²SCAN+rVV10": 1.16, "r²SCAN": 1.41, "rev-vdW-DF2": 1.41, "PBE0-D3(BJ)": 1.09}}, "barrier_eV": {"r²SCAN+rVV10": 1.15, "r²SCAN": 1.12, "rev-vdW-DF2": 1.14, "PBE0-D3(BJ)": 1.07}, "r²SCAN+rVV10": {"zero-point_energies_to_add_eV": {"before the top": 0.07, "top": 0.07, "products": 0.16}, "bare_film": {"M's_neighbours_Å": "O 2.10, O 2.10, O 2.10, O 2.13, O 2.27, O 2.30, O 2.31", "X's_neighbours_Å": "Sc 2.09, Sc 2.09, Sc 2.18, Sc 2.31", "angles_at_X_from_M_degrees": [90, 100, 132], "distances_Å": {"M–X": 2.31}, "Bader_charges": {"M": 2.07, "X": -1.41}, "gap_at_Γ_eV": {"r²SCAN+rVV10": 4.28, "PBE0-D3(BJ)": 6.29}}, "before the top": {"distances_Å": {"M–X": 2.34, "M–Y": 4.03, "Y–H": 1.12, "X–H": 3.86}, "Bader_charges": {"M": 2.1, "X": -1.41, "Y": -1.37, "H": 0.64}, "Y's_neighbours_Å": "H 1.00, H 1.12, Sc 2.16, Sc 2.35", "other_bonds_changed": {"made": {"O–Sc": 1, "Sc–O(Y)": 2}, "parted": {"O–Sc": 1}}, "gap_at_Γ_eV": {"r²SCAN+rVV10": 4.18, "PBE0-D3(BJ)": 6.2}}, "top": {"distances_Å": {"M–X": 2.58, "M–Y": 2.71, "Y–H": 1.0, "X–H": 1.64}, "Bader_charges": {"M": 2.08, "X": -1.41, "Y": -1.33, "H": 0.6}, "other_bonds_changed": {"made": {"Sc–O(Y)": 1}, "parted": {"O–Sc": 2}}, "gap_at_Γ_eV": {"r²SCAN+rVV10": 4.09, "PBE0-D3(BJ)": 6.11}}, "products": {"distances_Å": {"M–X": 3.52, "M–Y": 2.15, "Y–H": 3.28, "X–H": 0.99}, "Bader_charges": {"M": 2.08, "X": -1.35, "Y": -1.32, "H": 0.61}, "Y's_neighbours_Å": "H 0.97, Sc 2.15, Sc 2.18, Sc 2.20", "other_bonds_changed": {"made": {"Sc–O(Y)": 2}, "parted": {"O–Sc": 1}}, "gap_at_Γ_eV": {"r²SCAN+rVV10": 4.29, "PBE0-D3(BJ)": 6.31}}, "atoms_about_M_at_the_top_Å": "Sc(M) 0.00 0.00 0.00; O -1.03 -0.44 -1.71; O 1.49 1.17 -0.83; O 1.01 0.69 1.74; O -1.14 1.85 -0.24; O -1.55 0.04 1.55; H(H) -0.87 -2.05 0.42; O 1.36 -1.42 -1.35; O(X) 0.53 -2.18 1.27; O(Y) -1.81 -2.02 0.06; Sc 1.72 -0.98 2.65; Sc 1.70 -3.10 -0.21; Sc -3.02 -1.30 1.60; H -1.99 -3.07 0.25; O 0.15 -0.92 3.85; O 0.28 -3.85 -1.47; O 3.46 -2.31 0.65; Sc -0.63 -3.58 2.28; O -2.38 -2.66 2.87; O -1.86 -4.28 0.60; O -4.52 -1.56 0.09; Sc -1.69 -4.62 -1.43", "rates": {"25 °C": {"log10_prefactor_per_s": 12.7, "log10_rate_once_there_per_s": -6.8, "log10_rate_at_1_bar_per_s": -23.7, "its_range_over_the_methods": [-27.9, -22.4], "free_energy_of_reaction_eV": 1.79}, "400 °C": {"log10_prefactor_per_s": 12.9, "log10_rate_once_there_per_s": 4.3, "log10_rate_at_1_bar_per_s": -8.4, "its_range_over_the_methods": [-10.2, -7.8], "free_energy_of_reaction_eV": 2.47}, "900 °C": {"log10_prefactor_per_s": 13.0, "log10_rate_once_there_per_s": 8.0, "log10_rate_at_1_bar_per_s": -3.0, "its_range_over_the_methods": [-4.1, -2.7], "free_energy_of_reaction_eV": 3.34}}}, "doubts": ["Some of these results are doubtful; see the notes after them."], "notes_on_the_results": {"doubts": ["The path's own end is only 0.16 eV under its top, so the way on to the products' lowest form may pass higher."]}}, {"cell": 2, "atoms_M_and_X": [68, 45], "chosen_for": "a low top", "outcome": "The path has one saddle. M and X stay bonded in the products.", "over_the_free_gas_and_the_bare_film_eV": {"before the top": {"r²SCAN+rVV10": -0.19, "r²SCAN": 0.08, "rev-vdW-DF2": 0.04, "PBE0-D3(BJ)": -0.11}, "top": {"r²SCAN+rVV10": -0.14, "r²SCAN": 0.13, "rev-vdW-DF2": 0.1, "PBE0-D3(BJ)": -0.1}, "products": {"r²SCAN+rVV10": -0.77, "r²SCAN": -0.5, "rev-vdW-DF2": -0.47, "PBE0-D3(BJ)": -0.74}}, "barrier_eV": {"r²SCAN+rVV10": 0.05, "r²SCAN": 0.05, "rev-vdW-DF2": 0.05, "PBE0-D3(BJ)": 0.01}, "r²SCAN+rVV10": {"zero-point_energies_to_add_eV": {"before the top": 0.05, "top": 0.02, "products": 0.14}, "top's_imaginary_wavenumber_with_the_rest_of_the_film_held_per_cm": 120, "bare_film": {"M's_neighbours_Å": "O 2.02, O 2.03, O 2.06, O 2.12, O 2.30, O 2.33", "X's_neighbours_Å": "Sc 1.99, Sc 2.02, Sc 2.08", "angles_at_X_from_M_degrees": [98, 123], "distances_Å": {"M–X": 2.02}, "Bader_charges": {"M": 2.06, "X": -1.35}, "gap_at_Γ_eV": {"r²SCAN+rVV10": 4.4, "PBE0-D3(BJ)": 6.41}}, "before the top": {"distances_Å": {"M–X": 2.08, "M–Y": 2.17, "Y–H": 0.98, "X–H": 1.93}, "Bader_charges": {"M": 2.07, "X": -1.33, "Y": -1.32, "H": 0.62}, "Y's_neighbours_Å": "H 0.98, H 1.21, Sc 2.17, Sc 2.34, Sc 2.61", "other_bonds_changed": {"made": {"Sc–O(Y)": 1}, "parted": {"O–Sc(M)": 1}}, "gap_at_Γ_eV": {"r²SCAN+rVV10": 4.29, "PBE0-D3(BJ)": 6.29}}, "top": {"distances_Å": {"M–X": 2.21, "M–Y": 2.22, "Y–H": 1.09, "X–H": 1.32}, "Bader_charges": {"M": 2.07, "X": -1.34, "Y": -1.36, "H": 0.63}, "other_bonds_changed": {"made": {"Sc–O(Y)": 1}}, "gap_at_Γ_eV": {"r²SCAN+rVV10": 4.36, "PBE0-D3(BJ)": 6.38}}, "products": {"distances_Å": {"M–X": 2.22, "M–Y": 2.18, "Y–H": 2.01, "X–H": 0.99}, "Bader_charges": {"M": 2.06, "X": -1.35, "Y": -1.34, "H": 0.63}, "Y's_neighbours_Å": "H 0.98, Sc 2.18, Sc 2.24, Sc 2.27", "other_bonds_changed": {"made": {"Sc–O(Y)": 2}}, "gap_at_Γ_eV": {"r²SCAN+rVV10": 4.4, "PBE0-D3(BJ)": 6.41}}, "atoms_about_M_at_the_top_Å": "Sc(M) 0.00 0.00 0.00; O 1.73 -0.80 0.70; O -0.68 -0.73 -1.79; O -1.35 1.53 -0.45; O(X) -0.97 0.36 1.96; O(Y) -1.57 -1.42 0.65; H(H) -1.46 -0.80 1.55; O 1.34 0.81 -1.71; O 0.90 2.12 0.76; Sc 0.46 2.60 -1.20; H -2.48 -1.66 0.31; Sc -2.77 1.01 0.98; O -0.40 -3.46 -0.64; Sc -0.18 0.51 3.71; O -0.22 -2.78 2.55; Sc -1.59 -3.61 1.03; O -2.25 2.96 1.92; O -4.02 -0.45 1.86; O -3.55 -2.73 0.01; O -1.63 -0.64 4.56", "rates": {"25 °C": {"log10_prefactor_per_s": 13.2, "log10_rate_once_there_per_s": 12.3, "log10_rate_at_1_bar_per_s": 7.0, "its_range_over_the_methods": [2.4, 7.0], "free_energy_of_reaction_eV": -0.17}, "400 °C": {"log10_prefactor_per_s": 13.1, "log10_rate_once_there_per_s": 12.7, "log10_rate_at_1_bar_per_s": 5.4, "its_range_over_the_methods": [3.4, 5.4], "free_energy_of_reaction_eV": 0.49}, "900 °C": {"log10_prefactor_per_s": 13.0, "log10_rate_once_there_per_s": 12.8, "log10_rate_at_1_bar_per_s": 5.0, "its_range_over_the_methods": [3.9, 5.0], "free_energy_of_reaction_eV": 1.33}}}}, {"cell": 3, "atoms_M_and_X": [83, 44], "chosen_for": "being typical", "outcome": "The path has one saddle. With the rest of the film held, the reacting atoms have no unstable vibration at the top, so their softest stands in for it, and any rate is rougher. M and X stay bonded in the products.", "over_the_free_gas_and_the_bare_film_eV": {"before the top": {"r²SCAN+rVV10": 1.39, "r²SCAN": 1.66, "rev-vdW-DF2": 1.57, "PBE0-D3(BJ)": 1.43}, "top": {"r²SCAN+rVV10": 1.58, "r²SCAN": 1.85, "rev-vdW-DF2": 1.77, "PBE0-D3(BJ)": 1.63}, "products": {"r²SCAN+rVV10": 1.47, "r²SCAN": 1.74, "rev-vdW-DF2": 1.67, "PBE0-D3(BJ)": 1.49}}, "barrier_eV": {"r²SCAN+rVV10": 0.19, "r²SCAN": 0.19, "rev-vdW-DF2": 0.2, "PBE0-D3(BJ)": 0.2}, "r²SCAN+rVV10": {"zero-point_energies_to_add_eV": {"before the top": 0.11, "top": 0.05, "products": 0.09}, "bare_film": {"M's_neighbours_Å": "O 2.02, O 2.12, O 2.14, O 2.14, O 2.17, O 2.18", "X's_neighbours_Å": "Sc 2.03, Sc 2.07, Sc 2.14, Sc 2.24", "angles_at_X_from_M_degrees": [97, 98, 118], "distances_Å": {"M–X": 2.14}, "Bader_charges": {"M": 2.07, "X": -1.37}, "gap_at_Γ_eV": {"r²SCAN+rVV10": 3.95, "PBE0-D3(BJ)": 5.94}}, "before the top": {"distances_Å": {"M–X": 2.2, "M–Y": 2.3, "Y–H": 1.01, "X–H": 1.49}, "Bader_charges": {"M": 2.06, "X": -1.39, "Y": -1.35, "H": 0.62}, "Y's_neighbours_Å": "H 1.01, H 1.02, Sc 2.23, Sc 2.30", "other_bonds_changed": {"made": {"O–Sc": 1, "Sc–O(Y)": 1}, "parted": {"O–Sc(M)": 1}}, "gap_at_Γ_eV": {"r²SCAN+rVV10": 3.69, "PBE0-D3(BJ)": 5.64}}, "top": {"distances_Å": {"M–X": 2.39, "M–Y": 2.2, "Y–H": 1.3, "X–H": 1.09}, "Bader_charges": {"M": 2.05, "X": -1.41, "Y": -1.32, "H": 0.62}, "other_bonds_changed": {"made": {"O–Sc": 2, "Sc–O(Y)": 1}, "parted": {"O–Sc": 1, "O–Sc(M)": 1}}, "gap_at_Γ_eV": {"r²SCAN+rVV10": 3.76, "PBE0-D3(BJ)": 5.71}}, "products": {"distances_Å": {"M–X": 2.39, "M–Y": 2.2, "Y–H": 1.43, "X–H": 1.03}, "Bader_charges": {"M": 2.05, "X": -1.41, "Y": -1.38, "H": 0.63}, "Y's_neighbours_Å": "H 0.98, Sc 2.20, Sc 2.29, Sc 2.32", "other_bonds_changed": {"made": {"O–Sc": 4, "Sc–O(Y)": 2}, "parted": {"O–Sc": 3, "O–Sc(M)": 1}}, "gap_at_Γ_eV": {"r²SCAN+rVV10": 3.66, "PBE0-D3(BJ)": 5.62}}, "atoms_about_M_at_the_top_Å": "Sc(M) 0.00 0.00 0.00; O 0.51 1.24 -1.43; O 1.10 1.06 1.31; O -0.11 -1.88 -0.87; O -0.68 -1.07 1.70; H(H) -1.99 0.71 0.24; O(Y) -2.07 -0.17 -0.72; H -2.04 -1.10 -0.46; O(X) -1.66 1.38 1.03; Sc -0.27 2.90 1.42; Sc -0.97 1.28 -2.86; Sc -2.54 -0.30 2.46; O -2.98 1.49 -2.24; O -1.44 0.59 3.89; O -3.07 -2.19 -1.88; Sc -3.53 2.43 0.52; Sc -3.91 -0.24 -2.00; O -1.91 3.97 0.49; O -4.13 1.00 2.22; O -4.83 1.09 -0.37", "rates": {"25 °C": {"log10_prefactor_per_s": 13.8, "log10_rate_once_there_per_s": 10.7, "log10_rate_at_1_bar_per_s": -22.5, "its_range_over_the_methods": [-27.1, -22.5], "free_energy_of_reaction_eV": 2.02}, "400 °C": {"log10_prefactor_per_s": 13.5, "log10_rate_once_there_per_s": 12.1, "log10_rate_at_1_bar_per_s": -7.6, "its_range_over_the_methods": [-9.6, -7.6], "free_energy_of_reaction_eV": 2.67}, "900 °C": {"log10_prefactor_per_s": 13.4, "log10_rate_once_there_per_s": 12.6, "log10_rate_at_1_bar_per_s": -2.4, "its_range_over_the_methods": [-3.5, -2.4], "free_energy_of_reaction_eV": 3.5}}}}, {"cell": 3, "atoms_M_and_X": [86, 50], "chosen_for": "a low top and low products", "outcome": "The path has one saddle. The barrier counts from another minimum of the molecule's, which lies 0.48 eV under the path's start. M and X stay bonded in the products.", "over_the_free_gas_and_the_bare_film_eV": {"before the top": {"r²SCAN+rVV10": -0.75, "r²SCAN": -0.48, "rev-vdW-DF2": -0.54, "PBE0-D3(BJ)": -0.69}, "top": {"r²SCAN+rVV10": -0.17, "r²SCAN": 0.11, "rev-vdW-DF2": 0.04, "PBE0-D3(BJ)": -0.05}, "products": {"r²SCAN+rVV10": -0.97, "r²SCAN": -0.69, "rev-vdW-DF2": -0.7, "PBE0-D3(BJ)": -0.93}}, "barrier_eV": {"r²SCAN+rVV10": 0.59, "r²SCAN": 0.59, "rev-vdW-DF2": 0.58, "PBE0-D3(BJ)": 0.65}, "r²SCAN+rVV10": {"zero-point_energies_to_add_eV": {"before the top": 0.07, "top": 0.01, "products": 0.08}, "top's_imaginary_wavenumber_with_the_rest_of_the_film_held_per_cm": 237, "bare_film": {"M's_neighbours_Å": "O 2.00, O 2.06, O 2.08, O 2.11, O 2.27, O 2.30", "X's_neighbours_Å": "Sc 2.09, Sc 2.10, Sc 2.11, Sc 2.18", "angles_at_X_from_M_degrees": [101, 104, 113], "distances_Å": {"M–X": 2.11}, "Bader_charges": {"M": 2.05, "X": -1.37}, "gap_at_Γ_eV": {"r²SCAN+rVV10": 3.95, "PBE0-D3(BJ)": 5.94}}, "before the top": {"distances_Å": {"M–X": 2.1, "M–Y": 2.18, "Y–H": 1.05, "X–H": 3.5}, "Bader_charges": {"M": 2.08, "X": -1.37, "Y": -1.36, "H": 0.63}, "Y's_neighbours_Å": "H 1.01, H 1.05, Sc 2.18, Sc 2.69", "gap_at_Γ_eV": {"r²SCAN+rVV10": 3.99, "PBE0-D3(BJ)": 6.01}}, "top": {"distances_Å": {"M–X": 2.26, "M–Y": 2.28, "Y–H": 1.24, "X–H": 1.18}, "Bader_charges": {"M": 2.08, "X": -1.38, "Y": -1.34, "H": 0.6}, "gap_at_Γ_eV": {"r²SCAN+rVV10": 3.9, "PBE0-D3(BJ)": 5.91}}, "products": {"distances_Å": {"M–X": 2.23, "M–Y": 2.12, "Y–H": 3.21, "X–H": 1.04}, "Bader_charges": {"M": 2.1, "X": -1.4, "Y": -1.3, "H": 0.62}, "Y's_neighbours_Å": "H 0.98, Sc 2.12, Sc 2.31, Sc 2.44", "other_bonds_changed": {"made": {"Sc–O(Y)": 2}}, "gap_at_Γ_eV": {"r²SCAN+rVV10": 3.99, "PBE0-D3(BJ)": 6.01}}, "atoms_about_M_at_the_top_Å": "Sc(M) 0.00 0.00 0.00; O 1.52 0.69 1.16; O 0.06 -2.03 -0.51; H(H) -1.67 -0.94 0.99; O 0.40 1.51 -1.49; O -0.96 1.60 1.14; O(X) -0.85 -1.00 1.84; O(Y) -2.18 -0.66 -0.10; O 2.06 -0.28 -1.13; H -2.87 -0.01 0.17; Sc 2.23 1.90 -0.45; Sc -1.91 0.67 2.77; Sc -0.90 -3.20 1.14; Sc 0.57 -1.27 3.38; O -0.08 0.84 3.75; O -2.77 -1.65 -2.55; O -4.04 1.26 -0.17; O 0.49 -3.31 2.62; O -3.63 -0.32 2.41; O -2.55 -3.00 2.28; Sc -4.22 -0.33 -1.73; O -5.03 -1.32 -0.09", "rates": {"25 °C": {"log10_prefactor_per_s": 13.8, "log10_rate_once_there_per_s": 3.9, "log10_rate_at_1_bar_per_s": 3.9, "its_range_over_the_methods": [2.9, 3.9], "free_energy_of_reaction_eV": -0.44}, "400 °C": {"log10_prefactor_per_s": 13.4, "log10_rate_once_there_per_s": 9.1, "log10_rate_at_1_bar_per_s": 5.9, "its_range_over_the_methods": [3.8, 5.9], "free_energy_of_reaction_eV": 0.19}, "900 °C": {"log10_prefactor_per_s": 13.4, "log10_rate_once_there_per_s": 10.9, "log10_rate_at_1_bar_per_s": 5.5, "its_range_over_the_methods": [4.3, 5.5], "free_energy_of_reaction_eV": 1.0}}}}], "run_times": ["r²SCAN+rVV10 relaxation of the film alone, in VASP, 3 runs (105 atoms): 303 to 406 s each on 16 vCPUs (AMD EPYC).", "a search for the reaction's paths with the learned potential PET-MAD and D3(BJ), 3 runs (108 atoms): 6,981 to 10,682 s each on 8 vCPUs (AMD EPYC).", "r²SCAN+rVV10 search for the saddle and its two sides, in VASP, with the learned potential PET-MAD choosing the steps, 5 runs (108 atoms): 1,566 to 2,936 s each on 16 vCPUs (AMD EPYC, Intel Xeon).", "r²SCAN+rVV10 relaxation of the products, in VASP, with the learned potential PET-MAD choosing the steps, 5 runs (108 atoms): 352 to 1,073 s each on 16 vCPUs (AMD EPYC, Intel Xeon).", "single points in r²SCAN+rVV10, then rev-vdW-DF2, then r²SCAN, then PBE0-D3(BJ), in VASP, 17 runs (3 to 108 atoms): 158 to 11,086 s each on 16 vCPUs (AMD EPYC, Intel Xeon).", "r²SCAN+rVV10 vibrations of the reacting atoms, by finite differences, in VASP, 18 runs (105 to 108 atoms): 908 to 3,123 s each on 16 vCPUs (AMD EPYC, Intel Xeon).", "r²SCAN+rVV10 single points with no spin, opposed spins and as a triplet, in VASP, 9 runs (108 atoms): 848 to 2,195 s each on 16 vCPUs (AMD EPYC, Intel Xeon).", "r²SCAN+rVV10 relaxation of the film once the gas is taken out, in VASP, with the learned potential PET-MAD choosing the steps, 5 runs (105 atoms): 439 to 1,279 s each on 16 vCPUs (AMD EPYC).", "r²SCAN+rVV10 relaxation and vibrations of the free gas, in VASP (3 atoms): 507 s on 16 vCPUs (Intel Xeon)."]}